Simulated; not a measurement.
{"formula": "MnIn2Cr2S6", "space_group": "C2/m", "property": "magnetic ground state among collinear orders", "method": {"name": "r²SCAN", "program": "dft", "known_error": "On metals of V to Ni other than oxides and halides in our tests, it told rightly whether a magnet has a net moment or is an antiferromagnet in 82 of 96, made strong magnets' net moments 14% too large on average, and gave moments to 13 of 22 that have no magnetic order. Its competing phases and elements may have used any of our builds. Put on one zero, their energies agreed within 0.13 meV per atom in nine of ten, but about one magnetic run in fifty ended in another state."}, "notes": ["The moments are spins alone, and a site's is that within a sphere whose radius is about 0.4 of its atom's shortest bond.", "A label such as S2 counts that element's sites, in the structure's order.", "Plain r²SCAN's moments in the antiferromagnetic metals that we tested were about right where the measured ones are large, but 1 to 2 μB too high where those are about 2 μB or less. Plain r²SCAN also gives moments, small or large, to many metals that have no magnetic order.", "Without a U, r²SCAN can turn an insulating sulfide or selenide with moments into a metal, as r²SCAN did GaV₄S₈ in our tests, though most such metals had no gap in HSE06 either."], "caution": "Some of these results are doubtful; see the notes after them.", "values": {"magnetic_order": "antiferromagnetic", "kind_of_order_is_decided_in_this_method": true, "net_moment_μB_per_formula_unit": 0.0, "site_moments_μB": {"Mn": [4.21, -4.21], "In": [0.08, -0.08], "Cr": [3.05, -3.05], "S2": [0.07, -0.07, 0.02, -0.02]}, "list_of_orders": [{"order": "the ground state's order (spins opposed in half of the Cr–Cr pairs at 3.59 Å, half of the Cr–Mn pairs at 3.61 Å, none at 3.63 Å and 3/4 of the Cr–Cr pairs at 6.71 Å)", "energy_meV_per_magnetic_atom": -42}, {"order": "parallel spins", "energy_meV_per_magnetic_atom": 0}, {"order": "spins opposed in none of the Cr–Cr pairs at 3.59 Å, all of the Cr–Mn pairs at 3.61 Å, all at 3.63 Å and all of the Cr–Cr pairs at 6.71 Å", "energy_meV_per_magnetic_atom": 0.4}, {"order": "Cr opposed to Mn (spins opposed in none of the Cr–Cr pairs at 3.59 Å, all of the Cr–Mn pairs at 3.61 Å, all at 3.63 Å and none of the Cr–Cr pairs at 6.71 Å)", "energy_meV_per_magnetic_atom": 4.8}, {"order": "spins opposed in all of the Cr–Cr pairs at 3.59 Å, none of the Cr–Mn pairs at 3.61 Å, all at 3.63 Å and half of the Cr–Cr pairs at 6.71 Å", "energy_meV_per_magnetic_atom": 9.2}]}, "structure": {"cell": {"a": 6.303, "b": 10.902, "c": 6.582, "beta": 108.51}, "sites": [["Mn", "2a", 0, 0, 0], ["In", "4h", 0, 0.1669, 0.5], ["Cr", "4g", 0, 0.3343, 0], ["S", "4i", 0.2627, 0, 0.7805], ["S", "8j", 0.2384, 0.1754, 0.2192]], "relaxed_in": "r²SCAN", "starting_structure": "a calculated one from the Alexandria database"}, "ground_state": {"method": "r²SCAN", "program": "dft", "energy_above_hull_meV_per_atom": 120}, "notes_on_the_results": {"notes": ["By their coarse meshes of k-points, the list's energies can be several meV off.", "Spins are opposed in all of the Cr–Cr pairs at 3.61 Å and in 1/3 of the Cr–Mn pairs at 3.64 Å. The spins form (1 1 −1) layers 1.6 Å apart, three up and three down.", "This is the lowest state found from 18 collinear starts. The list's distances and energies, per Mn or Cr atom, are from rougher runs with fewer k-points, on the structure relaxed from parallel spins. With the two compared states relaxed and with the full k-points, this state lies 65 meV per Mn or Cr atom below parallel spins. The list leaves out further states, from +6.2 up.", "In its magnetic order, a distortion strains the crystal by up to 0.2% and shifts atoms by up to 0.02 Å, which is averaged out in the structure that is given."]}}